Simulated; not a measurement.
{"series": "Al in place of Si at the grain boundaries of WSi2 (C11b)", "what_changes": "the boundary", "about": "These values are gathered from the members' own records, and the series may have further members that aren't given here. A pair of members is compared in the methods that have both. The methods disagree on it if two put it in opposite orders, each by more than any stated margin, and it's otherwise too close to tell if one is within that margin. Signs are counted likewise. A percentage is null where the mean size is within the margin. Agreement between methods doesn't show that they're right.", "quantities": [{"quantity": "segregation energy, in eV: the guest's lowest form at the boundary less its lowest in the bulk, so negative where it's bound", "methods_and_checks": [{"for": ["(103)[010] symmetric tilt boundary", "(211) twin boundary", "(114)[1-10] symmetric tilt boundary"], "about": "r²SCAN relaxations, from a learned potential's search, with the other methods as single points on those structures, scaled to their own lattices. They're at 0 K, with one guest in a small periodic cell. A guest is kept to its named sort of site, in the bulk too, though it may prefer another. In our tests on 6 cases in conducting compounds, twice the area moved the lowest segregation energy by 0.03 eV on average (3% of the mean size, and at most 0.05 eV), and the change in the work of separation by 0.02 eV on average (2% of the mean size, and at most 0.03 eV). Harder searches on other potentials found a form over 0.05 eV lower, in the bulk or at the boundary, in 1 of 20 random cases, and on the faces in 1 of 20. The wider cells were of NiAl, RuAl and TiN, the searches were in those, ZrN and TaN, and neither had a silicide or an antisite. The perfect crystal's energy, from which a segregation energy counts, is corrected to a cell of 432 sites, by a method's own change there, or else by that of r²SCAN (or RPBE, for RPBE+D4). In MoSi2 and WSi2 a defect's energy can converge slowly with the cell's size. So a weak binding's sign may differ at a lower coverage. Too few measurements could be compared to pass or fail our segregation energies in conducting compounds. Against the only one, a loosely measured free energy in NiAl, r²SCAN bound the guest too strongly, by 438% of the measured size."}, {"for": ["(112)[1-10] symmetric tilt boundary"], "about": "r²SCAN relaxations, from a learned potential's search, with the other methods as single points on those structures, scaled to their own lattices. They're at 0 K, with one guest in a small periodic cell. A guest is kept to its named sort of site, in the bulk too, though it may prefer another. In our tests on 6 cases in conducting compounds, twice the area moved the lowest segregation energy by 0.03 eV on average (3% of the mean size, and at most 0.05 eV), and the change in the work of separation by 0.02 eV on average (2% of the mean size, and at most 0.03 eV). Harder searches on other potentials found a form over 0.05 eV lower, in the bulk or at the boundary, in 1 of 20 random cases, and on the faces in 1 of 20. The wider cells were of NiAl, RuAl and TiN, the searches were in those, ZrN and TaN, and neither had a silicide or an antisite. In MoSi2 and WSi2 a defect's energy can converge slowly with the cell's size. So a weak binding's sign may differ at a lower coverage. For Si sites at this twin the two cells' errors mostly cancel, so the perfect crystal's usual cell is kept. Too few measurements could be compared to pass or fail our segregation energies in conducting compounds. Against the only one, a loosely measured free energy in NiAl, r²SCAN bound the guest too strongly, by 438% of the measured size."}], "members": [{"member": "(103)[010] symmetric tilt boundary", "r²SCAN": -0.35, "PBEsol": -0.29, "RPBE": -0.24}, {"member": "(211) twin boundary", "r²SCAN": -0.57, "PBEsol": -0.51, "RPBE": -0.46}, {"member": "(112)[1-10] symmetric tilt boundary", "r²SCAN": -0.09, "PBEsol": -0.08, "RPBE": -0.07}, {"member": "(114)[1-10] symmetric tilt boundary", "r²SCAN": 0.05, "PBEsol": 0.06, "RPBE": 0.07}], "agreement": {"margin": 0.05, "all methods": {"on_each_member's_sign": {"agree": 3, "disagree": 0, "too_close_to_tell": 1}, "on_each_pair's_order": {"agree": 6, "disagree": 0}}, "PBEsol against r²SCAN": {"on_each_member's_sign": {"agree": 3, "disagree": 0, "too_close_to_tell": 1}, "on_each_pair's_order": {"agree": 6, "disagree": 0}, "mean_difference": 0.035, "mean_absolute_difference_as_percent_of_the_mean_size": 13.2, "mean_absolute_difference_in_changes_between_members_as_percent_of_their_mean_size": 9.4}, "RPBE against r²SCAN": {"on_each_member's_sign": {"agree": 3, "disagree": 0, "too_close_to_tell": 1}, "on_each_pair's_order": {"agree": 6, "disagree": 0}, "mean_difference": 0.065, "mean_absolute_difference_as_percent_of_the_mean_size": 24.5, "mean_absolute_difference_in_changes_between_members_as_percent_of_their_mean_size": 17.0}}}, {"quantity": "change in the ideal work of separation, in eV for each guest, when the boundary is parted into two free faces, with the guest in its lowest form on or just under either face", "methods_and_checks": ["r²SCAN relaxations, from a learned potential's search, with the other methods as single points on those structures, scaled to their own lattices. They're at 0 K, with one guest in a small periodic cell. A guest is kept to its named sort of site, in the bulk too, though it may prefer another. In our tests on 6 cases in conducting compounds, twice the area moved the lowest segregation energy by 0.03 eV on average (3% of the mean size, and at most 0.05 eV), and the change in the work of separation by 0.02 eV on average (2% of the mean size, and at most 0.03 eV). Harder searches on other potentials found a form over 0.05 eV lower, in the bulk or at the boundary, in 1 of 20 random cases, and on the faces in 1 of 20. The wider cells were of NiAl, RuAl and TiN, the searches were in those, ZrN and TaN, and neither had a silicide or an antisite. Too few measurements could be compared to pass or fail our changes to cohesion in conducting compounds. r²SCAN had the right sign for 0 of 2 guests that mechanical tests find to strengthen NiAl's boundaries, or for 2 of 2 with the guest left where the cut finds it. No other compound was checked."], "members": [{"member": "(103)[010] symmetric tilt boundary", "r²SCAN": 0.46, "PBEsol": 0.35, "RPBE": 0.38}, {"member": "(211) twin boundary", "r²SCAN": 0.72, "PBEsol": 0.59, "RPBE": 0.6}, {"member": "(112)[1-10] symmetric tilt boundary", "r²SCAN": 0.39, "PBEsol": 0.34, "RPBE": 0.33}, {"member": "(114)[1-10] symmetric tilt boundary", "r²SCAN": 0.15, "PBEsol": 0.04, "RPBE": 0.15}], "agreement": {"margin": 0.05, "all methods": {"on_each_member's_sign": {"agree": 3, "disagree": 0, "too_close_to_tell": 1}, "on_each_pair's_order": {"agree": 5, "disagree": 0, "too_close_to_tell": 1}}, "PBEsol against r²SCAN": {"on_each_member's_sign": {"agree": 3, "disagree": 0, "too_close_to_tell": 1}, "on_each_pair's_order": {"agree": 5, "disagree": 0, "too_close_to_tell": 1}, "mean_difference": -0.1, "mean_absolute_difference_as_percent_of_the_mean_size": 23.3, "mean_absolute_difference_in_changes_between_members_as_percent_of_their_mean_size": 13.5}, "RPBE against r²SCAN": {"on_each_member's_sign": {"agree": 4, "disagree": 0}, "on_each_pair's_order": {"agree": 5, "disagree": 0, "too_close_to_tell": 1}, "mean_difference": -0.065, "mean_absolute_difference_as_percent_of_the_mean_size": 15.1, "mean_absolute_difference_in_changes_between_members_as_percent_of_their_mean_size": 21.3}}}]}